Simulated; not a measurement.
{"formula": "Ni2Pd3Zn", "space_group": "Cmmm", "property": "orbital make-up of the electronic states", "method": {"name": "r²SCAN, with Löwdin's projections of the states", "program": "our DFT code", "known_error": "In our tests on 61 crystals, our DFT code and VASP agreed within 0.05 eV on a centre and 1 point on a share nine times in ten, but another choice of orbitals often changes a share by 10 to 60% of itself, and typically moves a centre by 0.1 eV, or by 0.3 for an early metal's d and 0.7 for a metal's p."}, "notes": ["Our DFT code projects the states on free atoms' orbitals, made orthogonal by Löwdin's method, and our own script averages over energy, so counts and shares are approximate.", "A shell's centre is the mean energy of the middle 80% of its filled states, over all its element's atoms, and its marks are the means around their 10% and 90% points. Its count includes its share of the bonds, so a formally empty shell has one too.", "In our tests against measurement (in arXiv:1505.05245 and arXiv:2007.11150), r²SCAN put the d states of Zn and Cd 1.6 to 3.2 eV too high.", "Energies are from the Fermi level, and states are counted down to −12 eV, or −17 for Zn 3d. A shell may have gaps between its marks, so its centre is a mean and needn't be a level. Weight in a distant band can pull a mark far out, and the centre too.", "Densities of states are of both spins, and are converged to about 5%, except beside narrow peaks and in dips. Those at the Fermi level are averaged over about 0.1 eV, so beside a steep edge they take in its tail.", "The rest of the states lies in shells that aren't named, such as most elements' outer s, or in no orbital, as between the atoms. Most metals' empty p shells aren't projected on, so their neighbours' counts and shares take in part of that weight.", "The remaining notes are on the crystal's structure and ground state.", "r²SCAN can give a metal moments that are too large, or that the real one lacks, and can choose the wrong order."], "structure": {"cell": {"a": 4.226, "b": 12.67, "c": 5.972}, "sites": [["Ni", "2a", 0, 0, 0], ["Ni", "2d", 0, 0, 0.5], ["Ni", "4i", 0, 0.3326, 0], ["Pd", "4l", 0, 0.5, 0.2464], ["Pd", "8n", 0, 0.1668, 0.2483], ["Zn", "4j", 0, 0.3366, 0.5]], "relaxed_in": "r²SCAN", "starting_structure": "a calculated one from the Alexandria database"}, "values": {"filled_shells": {"Ni 3d": {"electrons_per_atom": 8.7, "centre_eV": -1.96, "lower_mark_eV": -4.2, "upper_mark_eV": -0.6}, "Pd 4d": {"electrons_per_atom": 9.5, "centre_eV": -3.18, "lower_mark_eV": -5.1, "upper_mark_eV": -1.2}, "Zn 3d": {"electrons_per_atom": 10.0, "centre_eV": -7.3, "lower_mark_eV": -7.5, "upper_mark_eV": -6.3}}, "states_at_the_fermi_level_per_eV_per_atom": 0.53, "mean_states_per_eV_per_atom_in_ranges_from_the_fermi_level": {"−1.5 to 0 eV": 1.41, "−0.3 to 0 eV": 0.63, "0 to 0.3 eV": 0.66, "0 to 1.5 eV": 0.48}, "shares_at_the_fermi_level_percent": {"Ni 3d": 59, "Pd 4d": 21, "the rest": 19}, "states_at_the_fermi_level_per_eV_per_atom_of_its_element": {"Ni 3d": 0.94, "Pd 4d": 0.22, "Zn 3d": 0.006}}, "ground_state": {"method": "r²SCAN", "program": "our DFT code", "energy_above_hull_meV_per_atom": 76, "magnetic_order": "ferromagnetic"}, "notes_on_the_results": {"notes": ["Within 1.5 eV of the Fermi level the density of states, per eV and atom and averaged over about 0.1 eV, is highest (2.16) at −1.20 eV. Within 1.5 eV of the Fermi level it is lowest (0.30) at the upper end of that range."]}, "run_times": {"this_property": ["Our DFT code, r²SCAN single point with density of states (12 atoms, 540 k-points, 5,324-point k-mesh for the density of states, spin-polarised): 8.0 min on 16 vCPUs (Intel Xeon)."]}}